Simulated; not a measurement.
{"capacitor": "A film of tetragonal (P4mm) BaTiO₃ (001), 17 cation planes thick, ending in BaO, at the polar bulk's lattice, between V(001) electrodes", "model": "It's a periodic stack at 0 K, which starts as one domain with abrupt, coherent interfaces, though the search may move their outermost anions. One slab of the electrode joins the film's top to the next image's bottom, which shorts the capacitor. The cell's area is 15.7 Å², each plane has 1 of the film's cations, and the electrodes are strained onto it. All but three planes at each face of the film move sideways as one, so in its middle the octahedra can't tilt, nor the film polarise in its plane. Each electrode is centred on the fourfold axis of a simple perovskite's cell, and the stack is held to whatever symmetry it has.", "method": "Plane-wave PAW DFT in VASP 6.6.1 at 520 eV, with 9 irreducible k-points, Gaussian smearing of 0.15 eV and no spin. For each face the learned potential PET-MAD proposed structures, from the registries that keep a simple perovskite's fourfold axis, at one orientation of the electrode. The whole stack's atoms and its third cell vector were then relaxed in r²SCAN+rVV10, with PET-MAD proposing the steps. Every other method is a single point on that structure. A barrier is the distance from the Fermi level to the film's band edge, extrapolated to its outermost cations along the straight line of the electrostatic potential at its middle's atoms, whose slope is the field. In a polar (001) fluorite that line is fitted with a tail from each face, which falls to 31% a plane, so its field is the one that the middle would have without the faces' distortions. r²SCAN+rVV10's edges are those of a crystal that repeats the film's middle, on a Γ-centred mesh and without spin–orbit coupling. Each other method's edges are those, moved by its difference from r²SCAN+rVV10 in the bulk. r²SCAN+rVV10, PBEsol, LDA and RPBE, whose gaps are too small, are each self-consistent in the whole stack. The values with HSE06's edges keep r²SCAN+rVV10's potential and Fermi level in the stack. The polarisation is the Berry phase of the crystal that repeats the middle, and the displacement field adds the electrons' response to the film's field, by PBEsol's optical permittivity. A layer's offset is null where it lacks a fifth or more of the bulk's anions. A contact is a pair within 1.2 times the sum of its covalent radii, and isn't a bond where anions lie between two metals.", "known_errors": "These ideal interfaces miss our marks against measured ones, which are rough, oxidised and full of defects. Our 52 barriers with HSE06's edges are a mean of 0.6 eV (28%) off, counting three that we couldn't calculate as wholly wrong, and their changes between electrodes 0.47 eV (94%), with 71% of signs right. In GaN the Fermi level always came out too near the valence band, by up to 1.2 eV. In our own tests, HSE06 in the whole stack differed from its edges alone by a mean of 0.15 eV, and by up to 0.7 (25%). An electrode twice as thick moved two stacks' barriers by up to 0.07 eV (3%), and Quantum ESPRESSO matched VASP's PBEsol barriers to a mean of 0.01 eV (under 1%). The barriers' changes on switching also miss our mark. Eight are a mean of 0.7 eV (130%) from measured ones, which is worse than guessing no change. SrRuO₃'s screening length on BaTiO₃ is 2.1 and 3.4 times two measured ones. An electrode twice as thick moved two stacks' changes by 0.05 eV (14 and 10%). Faces of nearly the same energy can have very different barriers, and the search can miss a lower one. Between HfO₂, Hf₀.₅Zr₀.₅O₂ and ZrO₂ on one electrode, beyond the usual shift between those films, 30% of the barriers differed by over 0.25 eV (14% of their mean), and the worst by 2.5 eV, which can reverse the change on switching. So such a difference may come from the face that was found, and not from the film or electrode.", "numerical_checks": "The relaxation took 47 DFT points, and left a largest force of 0.006 eV/Å. A single point with spin ended with moments of up to 1.45 µB, on V, and an energy 0.199 eV a cell lower. A finer k-mesh moves PBEsol's barriers by up to 0.016 eV (0.9% of its gap), and the voltage across the film from -0.021 to -0.023 V (by 6%). Spin moves r²SCAN+rVV10's barriers by up to 0.024 eV (1.1% of its gap), and the voltage across the film from -0.022 to -0.021 V (by 3%).", "doubts": ["The electrode is strained by up to 5.9%.", "Some of these results are doubtful; see the notes after them."], "the_film's_bulk": {"lattice": "stress-free", "atoms_in_its_cell": 5, "that_cell's_r²SCAN+rVV10_edges_A": [3.965, 3.965, 4.061], "angles_deg": [90.0, 90.0, 90.0], "gaps_eV": {"r²SCAN+rVV10": 2.23, "PBEsol": 1.83, "LDA": 1.78, "RPBE": 1.91, "TASK": 2.62, "HSE06": 3.33}, "the_polar_phase's_r²SCAN+rVV10_polarisation_across_the_film_uC_per_cm2": 34.4, "its_PBEsol_optical_permittivity": 5.65}, "the_electrodes": {"crystal": "bcc V", "face": "V(001)", "r²SCAN+rVV10_bulk_a_b_c_A": [2.979, 2.979, 2.979], "principal_strains_to_fit_the_film_percent": [-5.9, -5.9], "atomic_planes": 6, "atoms_in_its_first_plane": {"V": 2}}, "polarised_upwards": {"outcome": "Its polar displacements reverse part of the way across, and point inwards on both sides, so its polarisation and field are only means over two opposed domains.", "between_the_outermost_cation_planes_A": 32.24, "r²SCAN+rVV10_in_the_middle": {"upward_polarisation_of_its_structure_at_no_field_uC_per_cm2": -0.7, "upward_displacement_field_uC_per_cm2": -0.8, "strain_across_the_film_percent": -0.8}, "r²SCAN+rVV10_cation_planes_from_the_bottom": {"height_A": [0.0, 2.06, 4.04, 6.14, 8.09, 10.17, 12.12, 14.14, 16.11, 18.08, 20.1, 22.05, 24.13, 26.09, 28.19, 30.17, 32.24], "cations'_offset_above_their_layer's_anions_A": [0.51, 0.22, 0.18, 0.17, 0.12, 0.12, 0.07, 0.04, 0.0, -0.05, -0.07, -0.12, -0.13, -0.18, -0.19, -0.22, -0.52], "that_offset_in_the_bulk_A": [0.13, 0.14, 0.13, 0.14, 0.13, 0.14, 0.13, 0.14, 0.13, 0.14, 0.13, 0.14, 0.13, 0.14, 0.13, 0.14, 0.13], "states_at_the_Fermi_level_per_eV_and_cation": [0.033, 0.58, 0.0074, 0.65, 0.0093, 0.8, 0.013, 1.1, 0.015, 1.1, 0.013, 0.79, 0.009, 0.63, 0.0073, 0.58, 0.033], "cations'_mean_Bader_charge_e": [1.43, 2.21, 1.56, 2.25, 1.56, 2.26, 1.56, 2.25, 1.55, 2.25, 1.56, 2.26, 1.56, 2.25, 1.56, 2.21, 1.43]}, "r²SCAN+rVV10_interfaces": {"bottom": {"outermost_cations_to_the_electrode's_first_plane_A": 2.6, "that_plane's_buckling_A": 0.56, "outermost_non-metals'_heights_beyond_those_cations_A": {"O": [0.51]}, "contacts_from_the_film_to_the_electrode": [{"pair": "O–V", "per_nm2": 6.4, "shortest_and_mean_A": [1.81, 1.81]}, {"pair": "Ba–V", "per_nm2": 31.8, "shortest_and_mean_A": [2.88, 3.49]}], "Bader_charge_of_the_electrode's_nearer_half_e_per_nm2": 2.22, "outermost_non-metals'_mean_Bader_charges_e": {"O": -1.3}, "search": "Of 4 structures relaxed on PET-MAD, no other was distinct and low enough to try in DFT."}, "top": {"outermost_cations_to_the_electrode's_first_plane_A": 2.6, "that_plane's_buckling_A": 0.56, "outermost_non-metals'_heights_beyond_those_cations_A": {"O": [0.52]}, "contacts_from_the_film_to_the_electrode": [{"pair": "O–V", "per_nm2": 6.4, "shortest_and_mean_A": [1.81, 1.81]}, {"pair": "Ba–V", "per_nm2": 31.8, "shortest_and_mean_A": [2.88, 3.49]}], "Bader_charge_of_the_electrode's_nearer_half_e_per_nm2": 2.23, "outermost_non-metals'_mean_Bader_charges_e": {"O": -1.3}, "search": "Of 4 structures relaxed on PET-MAD, no other was distinct and low enough to try in DFT."}}, "r²SCAN+rVV10_structure": {"formula": "Ba9O25Ti8V12", "cell_A": [[3.965, 0.0, 0.0], [0.0, 3.965, 0.0], [1.983, 0.0, 45.534]], "atoms_x_y_z_A": "V 1.98 1.98 -5.87; V 3.97 3.97 -5.80; V 1.98 3.97 -4.26; V 3.97 1.98 -4.24; V 3.97 3.97 -2.88; V 1.98 1.98 -2.32; O 1.98 1.98 -0.51; Ba 3.97 3.97 0.00; O 1.98 3.97 1.84; O 3.97 1.98 1.84; Ti 1.98 1.98 2.06; O 1.98 1.98 3.86; Ba 3.97 3.97 4.04; O 1.98 3.97 5.97; O 3.97 1.98 5.97; Ti 1.98 1.98 6.14; O 1.98 1.98 7.97; Ba 3.97 3.97 8.09; O 1.98 3.97 10.05; O 3.97 1.98 10.05; Ti 1.98 1.98 10.17; O 1.98 1.98 12.05; Ba 3.97 3.97 12.12; O 1.98 3.97 14.09; O 3.97 1.98 14.09; Ti 1.98 1.98 14.14; Ba 3.97 3.97 16.11; O 1.98 1.98 16.11; Ti 1.98 1.98 18.08; O 1.98 3.97 18.13; O 3.97 1.98 18.13; Ba 3.97 3.97 20.10; O 1.98 1.98 20.17; Ti 1.98 1.98 22.05; O 1.98 3.97 22.17; O 3.97 1.98 22.17; Ba 3.97 3.97 24.13; O 1.98 1.98 24.25; Ti 1.98 1.98 26.09; O 1.98 3.97 26.26; O 3.97 1.98 26.26; Ba 3.97 3.97 28.19; O 1.98 1.98 28.37; Ti 1.98 1.98 30.17; O 1.98 3.97 30.39; O 3.97 1.98 30.39; Ba 3.97 3.97 32.24; O 1.98 1.98 32.75; V 1.98 1.98 34.56; V 3.97 3.97 35.11; V 3.97 1.98 36.48; V 1.98 3.97 36.49; V 3.97 3.97 38.04; V 1.98 1.98 38.11"}}, "notes_on_the_results": {"doubts": ["In this stack, the film didn't keep its starting state throughout. Its polar displacements reverse part of the way across, and point inwards on both sides, so its polarisation and field are only means over two opposed domains.", "In this stack, in r²SCAN+rVV10 a band edge at a face is past the Fermi level, so carriers have spilled into the film and fill its middle. ", "In this stack, the potential in the film's middle strays 0.15 eV (rms) from a straight line, so its field and barriers are rough."]}, "run_times": ["r²SCAN+rVV10 relaxation of the film's bulk crystal in VASP (5 atoms): 494 s on 32 vCPUs (AMD EPYC).", "r²SCAN+rVV10, PBEsol, LDA, RPBE, TASK band edges of the film's bulk crystal in VASP (5 atoms): 51 s on 32 vCPUs (AMD EPYC).", "HSE06 band edges of the film's bulk crystal in VASP (5 atoms): 881 s on 32 vCPUs (AMD EPYC).", "r²SCAN+rVV10 Berry phases and PBEsol optical permittivity of the film's bulk crystal in VASP (5 atoms): 1,003 s on 32 vCPUs (AMD EPYC).", "r²SCAN+rVV10 relaxation of an electrode's bulk crystal in VASP (2 atoms): 310 s on 16 vCPUs (AMD EPYC).", "search for an interface's structure with the learned potential PET-MAD, 2 runs (29 atoms): 28 to 32 s each on 8 vCPUs (Intel Xeon).", "first relaxation of a capacitor with the learned potential PET-MAD (54 atoms): 18 s on 8 vCPUs (Intel Xeon).", "r²SCAN+rVV10 relaxation of a capacitor in VASP, with steps from PET-MAD, 4 runs (54 atoms): 1,785 to 3,348 s each on 32 vCPUs (AMD EPYC, Intel Xeon).", "r²SCAN+rVV10 single point of a capacitor in VASP, with Bader charges by critic2, 3 runs (54 atoms): 418 to 819 s each on 32 vCPUs (AMD EPYC, Intel Xeon).", "PBEsol, LDA, RPBE single points of a capacitor in VASP (54 atoms): 436 s on 32 vCPUs (AMD EPYC).", "PBEsol single point of a capacitor in VASP (54 atoms): 448 s on 32 vCPUs (AMD EPYC).", "r²SCAN+rVV10 single point of a capacitor with spin in VASP (54 atoms): 1,584 s on 32 vCPUs (Intel Xeon).", "single points of a capacitor in VASP, with no result: 936 s on 32 vCPUs (AMD EPYC).", "r²SCAN+rVV10 band edges and Berry phase of a crystal that repeats the film's middle in VASP (5 atoms): 179 s on 32 vCPUs (AMD EPYC)."]}